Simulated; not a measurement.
{"formula": "Ag12Zn3In", "space_group": "P4/mmm", "property": "electric field gradients and quadrupole couplings", "method": {"name": "r²SCAN", "program": "dft", "known_error": "In our tests on 74 crystals, 83 quadrupole couplings of various elements lay typically 10% from the measured ones, and within 25% four times in five, though small ones can be far off."}, "notes": ["Spin–orbit coupling is left out, which can move the gradients at and beside In. In our tests it moved some heavy elements' by next to nothing, and Bi's in Bi₂Se₃ by over half."], "caution": "Some of these results are doubtful; see the notes after them.", "values": {"sites": null}, "structure": {"cell": {"a": 4.096, "c": 16.161}, "sites": [["Ag", "1a", 0, 0, 0], ["Ag", "1b", 0, 0, 0.5], ["Ag", "2g", 0, 0, 0.244], ["Ag", "4i", 0, 0.5, 0.1219], ["Ag", "4i", 0, 0.5, 0.3665], ["Zn", "1c", 0.5, 0.5, 0], ["Zn", "2h", 0.5, 0.5, 0.2444], ["In", "1d", 0.5, 0.5, 0.5]], "relaxed_in": "r²SCAN", "starting_structure": "a calculated one from the Alexandria database"}, "ground_state": {"method": "r²SCAN", "program": "dft", "energy_above_hull_meV_per_atom": 19, "magnetic_order": "none"}, "notes_on_the_results": {"notes": ["The gradients are for atoms at rest. Vzz is the tensor's principal value of largest size, in 10²¹ V/m², and η its asymmetry. C_Q is the size of eQVzz/h, for ¹¹⁵In, which has spin 9/2 and Q = +772 mb (Stone, IAEA, INDC(NDS)-0833, 2021). A site's number counts its element's sites in the structure's order. None is given as a value, since a gradient at In didn't settle.", "The gradient at In didn't settle, since its Vzz of about −0.69 changes by 0.63 on a coarser mesh of k-points.", "Vzz at other sites: Ag1 −3.20, Ag2 −3.18, Ag3 −3.09, Ag4 −3.61, Ag5 −3.03, Zn1 +0.12, Zn2 +0.05. Vzz at Zn is unsure, since it changes much with the k-points.", "At another element's site that isn't called unsure, a coarser mesh of k-points may change the gradient by up to a quarter, or by 0.04 × 10²¹ V/m² where it is small."]}, "run_times": {"this_property": ["r²SCAN single point with electric field gradients (16 atoms, 676 k-points): 11 s on 16 vCPUs (AMD EPYC).", "r²SCAN single point with electric field gradients (16 atoms, 324 k-points): 41 s on 4 vCPUs (Intel Xeon).", "Together these used 5.7 vCPU-minutes."]}}